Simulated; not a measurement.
{"formula": "Sc6PtGa2", "space_group": "Immm", "property": "electric field gradients and quadrupole couplings", "method": {"name": "r²SCAN", "program": "dft", "known_error": "These runs use the DFT code's usual PAW data, as the ground state did."}, "notes": ["The gradients are for atoms at rest. Vzz is the tensor's principal value of largest size. A coupling is the size of eQVzz/h, for the isotope's tabulated quadrupole moment Q (Stone, IAEA, INDC(NDS)-0833, 2021). A site's number counts its element's sites in the structure's order.", "Spin–orbit coupling is left out, which can move the gradients at and beside Pt. In our tests it moved some heavy elements' by next to nothing, and Bi's in Bi₂Se₃ by over half.", "The gradients are those of the magnetic state, whose order, uneven filling of the orbitals or slight distortion can give a site a gradient or an asymmetry that the structure's symmetry forbids. Where it makes a site's atoms differ, the largest is given. An NQR line leaves out the hyperfine field of that order, which would split it."], "caution": "Some of these results are doubtful; see the notes after them.", "structure": {"cell": {"a": 8.789, "b": 9.018, "c": 9.381}, "sites": [["Sc", "8l", 0, 0.2882, 0.3279], ["Sc", "8m", 0.1901, 0, 0.2583], ["Sc", "8n", 0.1781, 0.267, 0], ["Pt", "2a", 0, 0, 0], ["Pt", "2c", 0.5, 0.5, 0], ["Ga", "4e", 0.3447, 0, 0], ["Ga", "4j", 0.5, 0, 0.3707]], "relaxed_in": "r²SCAN", "starting_structure": "a calculated one from the Alexandria database"}, "values": {"sites": {"Sc1": {"Vzz_1e21_V_per_m2": -2.33, "asymmetry": 0.38, "isotope": "45Sc", "quadrupole_coupling_size_MHz": 12.4, "highest_NQR_line_MHz": 2.62}, "Sc2": {"Vzz_1e21_V_per_m2": 3.46, "asymmetry": 0.66, "isotope": "45Sc", "quadrupole_coupling_size_MHz": 18.4, "highest_NQR_line_MHz": 3.76}, "Sc3": {"Vzz_1e21_V_per_m2": -2.61, "asymmetry": 0.04, "isotope": "45Sc", "quadrupole_coupling_size_MHz": 13.9, "highest_NQR_line_MHz": 2.97}, "Pt1": {"Vzz_1e21_V_per_m2": 7.24, "asymmetry": 0.04, "Vzz_axis": "along a (towards a neighbouring Ga)"}, "Pt2": {"Vzz_1e21_V_per_m2": 20.5, "asymmetry": 0.63, "Vzz_axis": "along c"}, "Ga1": {"Vzz_1e21_V_per_m2": 10.7, "asymmetry": 0.46, "isotope": "69Ga", "quadrupole_coupling_size_MHz": 44.0, "highest_NQR_line_MHz": 22.8}, "Ga2": {"Vzz_1e21_V_per_m2": -4.1, "asymmetry": 0.72, "isotope": "69Ga", "quadrupole_coupling_size_MHz": 16.9, "highest_NQR_line_MHz": 9.17}}}, "ground_state": {"method": "r²SCAN", "program": "dft", "energy_above_hull_meV_per_atom": 54, "magnetic_order": "ferromagnetic"}, "notes_on_the_results": {"notes": ["At Pt1, a coarser mesh of k-points changes the gradient by 6%.", "By Löwdin's projections in the DFT code, Pt1's d orbitals hold 8.95 electrons, and dxy + dx²−y² − (dxz + dyz)/2 − dz² is +0.01, with z along the axis of Vzz; Pt2's d orbitals hold 8.96 electrons, and dxy + dx²−y² − (dxz + dyz)/2 − dz² is +0.03, with z along the axis of Vzz. These counts move charge from anions to cations, so they compare only between sites with like neighbours, and to about 0.03 electron. A positive imbalance makes Vzz more positive, but uneven p orbitals, which aren't counted, often outweigh it.", "The gradient at Pt1 and Pt2 is what is left of large parts that cancel.", "At Sc1, Sc2, Sc3, Ga1 and Ga2, a coarser mesh of k-points may change the gradient by up to a quarter, or by 0.04 × 10²¹ V/m² where it is small.", "We haven't compared a gradient at Pt1 and Pt2 with measurement, so the known error doesn't cover it.", "The remaining notes are on the crystal's structure and ground state.", "DFT often gives a metal weak moments that the real one lacks, so this one's may not be real."]}, "run_times": {"this_property": ["r²SCAN single point with electric field gradients (18 atoms, 500 k-points, spin-polarised): 2.8 min on 16 vCPUs (Intel Xeon).", "r²SCAN single point with electric field gradients on a coarser k-mesh as a check (18 atoms, 256 k-points, spin-polarised): 76 s on 16 vCPUs (Intel Xeon).", "r²SCAN single point (18 atoms, 256 k-points, spin-polarised): 52 s on 16 vCPUs (AMD EPYC).", "Together these used 79 vCPU-minutes."]}}